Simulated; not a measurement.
{"material": "P-3m1 Ta₂C(01-11) on I4/mcm Mo₅Si₃(101)", "family": "joints between two conductors", "design": {"substrate": "Mo5Si3", "film": "Ta2C", "fit": 1}, "method": "One abrupt interface between two stoichiometric slabs in vacuum, at 0 K, with the film strained to the substrate. Indices are on the axes of each space group's standard setting. Each crystal was relaxed beforehand in r²SCAN+rVV10 in VASP. The learned potential PET-MAD ranked its faces and endings, and with D3 chose the arrangement, and but for magnetic metals and some other magnets set the film's thinning and inner displacements and each slab's far face, which DFT holds as they are. r²SCAN+rVV10 in our DFT code (PAW, 480 eV, dipole correction) relaxed up to 6 Å on each side of the interface, and the same atoms of each slab alone, for up to three pairs of endings. The values are those of the pair with the highest work of separation less the cost of its two cuts, which is the potential's less what the bare slabs gain in DFT.", "check_against_measurements": {"summary": "The works were compared with published values for 30 pairs. The 6 pairs of solid elements, whose values rest on estimated surface energies, were 0.27 J/m² off (root mean square), but the 24 of a metal on a carbide, nitride or boride, mostly measured as liquid drops and then raised by 28% (the median by which the solid metals' calculated surface energies exceed their liquids' measured surface tensions), were 1.3 J/m² too high on average, and their differences hardly beat predicting none (1.15 against 1.26 J/m²). The work functions of 41 faces, nearly all of elements, were 0.31 eV off, and 0.11 eV too low on average. Works between other compounds, and the distance, are unchecked. About a fifth of the library was added after this comparison: most of its magnets, ordered alloys and semimetals, every crystal of over 24 atoms, and those with Pr, Nd or a noble gas.", "properties": {"work of separation": {"bar": "missed, with an error in a change of 1.18 J/m², against a bar of 0.45 and 1.44 for predicting no change", "least_change_taken_as_resolved": "1.45 J/m²"}, "contact potential": {"bar": "missed, with an error in a change of 0.41 eV, against a bar of 0.30 and 0.82 for predicting no change", "least_change_taken_as_resolved": "0.45 eV"}}}, "warnings": ["Nothing tests how far the two crystals would react in time, or whether this interface could be grown. Other faces, endings or oxygen contents can give very different values."], "substrate": {"formula": "Mo5Si3", "space_group": "I4/mcm", "lattice_lengths_A": [9.634, 9.634, 4.892], "face": "(101)", "cells_in_the_ending": 1, "outer_planes_before_relaxing": "Mo, MoSi at 0.5 Å, Mo₂Si at 0.8 Å, Si at 1.1 Å", "on_the_relaxed_bare_face": "each element's outermost atom lies at a depth of 0.0 Å for Mo and 0.2 Å for Si", "bare_work_function_eV": 4.52}, "film": {"formula": "Ta2C", "space_group": "P-3m1", "lattice_lengths_A": [3.103, 3.103, 4.935], "face": "(01-11)", "cells_in_the_ending": 1, "outer_planes_before_relaxing": "TaC, Ta at 0.4 Å, TaC at 2.5 Å, Ta at 2.7 Å", "on_the_relaxed_bare_face": "each element's outermost atom lies at a depth of 0.0 Å for C and 0.0 Å for Ta", "note": "The lattice lengths are the unstrained crystal's, and the bare levels the strained film's.", "bare_work_function_eV": 4.52}, "fit": "3 cells of Ta₂C(01-11) on 1 of Mo₅Si₃(101), with [10-1-1] along [1-1-1], in 52.0 Å² and 93 atoms; the film is strained by +3.5% and −3.9% in the plane and +0.7% along its normal", "values": {"work_of_separation_J_per_m2": 4.62, "shortest_distance_across_A": 2.13, "contact_potential_eV": 0.0}, "standard_errors": {}, "definitions": {"work_of_separation_J_per_m2": "The energy to part the interface into two relaxed slabs, with the film still strained.", "shortest_distance_across_A": "The shortest distance between an atom of the substrate and one of the film.", "contact_potential_eV": "The film's work function less the substrate's, on the bare faces that join."}, "search": ["the learned potential PET-MAD, with D3's dispersion, relaxed 48 placings of 3 pairs of endings, and has a work of separation of 4.96 J/m² for this one", "Mo₅Si₃ ends, before relaxing and in one cell of its face, in Mo, MoSi at 0.5 Å, Mo₂Si at 0.8 Å, Si at 1.1 Å", "Ta₂C ends, before relaxing and in one cell of its face, in TaC, Ta at 0.4 Å, TaC at 2.5 Å, Ta at 2.7 Å"], "other_endings": ["in the same DFT with Mo₅Si₃ ending in Mo, Mo at 0.7 Å, MoSi at 1.2 Å, Mo₂Si at 1.5 Å, which ranks 0.19 J/m² behind: contact potential +0.25 eV and work of separation 4.57 J/m², with a bare work function of 4.26 eV for Mo₅Si₃ and C–Mo nearest across (its joined cell's furthest atom, of Mo, moved 0.58 Å)", "in the same DFT with Mo₅Si₃ ending in MoSi, Mo₂Si at 0.4 Å, Si at 0.7 Å, Mo at 1.1 Å, which ranks 0.64 J/m² behind: contact potential +0.01 eV and work of separation 4.12 J/m², with a bare work function of 4.50 eV for Mo₅Si₃ and C–Si nearest across (its joined cell's furthest atom, of Ta, moved 0.41 Å)"], "bonding": "shortest distance across 2.13 Å (C–Mo, the film's atom first); contacts within 1.17 times their covalent radii and 0.7 Å of both atoms' shortest: C–Mo 3.8 per nm² at 2.13–2.21 Å, Ta–Si 11.5 per nm² at 2.58–3.14 Å, Ta–Mo 15.4 per nm² at 2.70–3.28 Å", "structure": {"cell_A": [[7.238, 0.0, 0.0], [0.827, 7.19, 0.0], [0.0, 0.0, 38.4]], "symbols": "Mo Si Mo Mo Si Mo Si Mo Mo Si Mo Mo Si Mo Si Mo Mo Si Mo Mo Si Mo Si Mo Mo Si Mo Mo Si Mo Si Mo Mo Si Mo Mo Si Mo Si Mo Mo Si Mo Mo Si Mo Si Mo Ta C Ta Ta C Ta Ta C Ta Ta C Ta Ta C Ta Ta C Ta Ta C Ta Ta C Ta Ta C Ta Ta C Ta Ta C Ta Ta C Ta Ta C Ta Ta C Ta Ta C Ta", "substrate_atoms": 48, "positions_from_the_learned_potential_A": [[3.92, 6.41, 7.58], [0.82, 2.88, 7.78], [6.77, 5.13, 8.03], [0.65, 0.38, 7.94], [4.52, 3.94, 7.81], [3.13, 1.82, 8.32], [5.26, 0.38, 8.16], [2.2, 4.8, 8.74], [6.03, 2.5, 9.34], [3.06, 7.01, 9.9], [5.09, 5.52, 10.02], [7.74, 6.93, 10.1], [3.75, 3.35, 10.17], [1.38, 2.19, 10.32], [7.33, 4.36, 10.51], [4.25, 0.91, 10.93], [2.34, 5.0, 11.56], [6.51, 1.52, 11.96], [5.25, 3.68, 12.21], [6.92, 6.18, 12.33], [2.9, 2.59, 12.35], [1.54, 0.38, 12.44], [4.37, 6.05, 12.68], [0.55, 3.38, 13.08], [4.41, 1.04, 13.75], [1.42, 5.56, 14.14], [3.43, 4.05, 14.39], [6.09, 5.43, 14.51], [2.06, 1.84, 14.49], [6.95, 0.75, 14.61], [5.68, 2.9, 14.89], [3.44, 6.61, 15.22], [0.73, 3.53, 15.89], [4.86, 0.05, 16.32], [3.58, 2.22, 16.53], [5.25, 4.69, 16.72], [1.23, 1.11, 16.68], [0.74, 6.11, 16.73], [2.76, 4.55, 17.07], [6.16, 1.9, 17.4], [3.56, 6.75, 18.01], [7.05, 4.1, 18.33], [1.79, 2.62, 18.68], [4.47, 3.84, 19.1], [0.31, 0.57, 18.98], [6.28, 6.4, 18.87], [4.03, 1.35, 19.06], [1.85, 5.36, 19.39], [2.02, 5.61, 30.81], [6.27, 2.95, 30.82], [1.19, 2.72, 30.48], [6.1, 2.8, 28.55], [1.05, 2.6, 28.39], [1.09, 4.78, 28.17], [0.84, 2.4, 26.23], [0.88, 4.59, 26.01], [3.05, 4.39, 25.78], [0.65, 4.41, 23.85], [2.85, 4.18, 23.65], [7.19, 1.62, 23.43], [2.63, 3.9, 21.53], [4.81, 3.83, 21.22], [6.98, 3.59, 20.91], [4.15, 3.21, 30.81], [1.17, 0.56, 30.82], [3.33, 0.33, 30.48], [1.0, 0.41, 28.55], [3.19, 0.2, 28.39], [3.23, 2.39, 28.17], [2.97, 0.01, 26.23], [3.01, 2.2, 26.01], [5.19, 1.99, 25.78], [2.81, 1.99, 23.85], [5.0, 1.81, 23.63], [2.86, 6.37, 23.42], [4.87, 1.64, 21.49], [6.98, 1.44, 21.28], [1.87, 1.1, 21.02], [6.29, 0.82, 30.81], [4.13, 5.35, 30.82], [6.29, 5.12, 30.48], [3.97, 5.2, 28.55], [6.15, 4.99, 28.39], [6.19, 7.18, 28.17], [5.94, 4.8, 26.23], [5.98, 6.99, 26.01], [0.91, 6.79, 25.78], [5.75, 6.8, 23.86], [7.93, 6.61, 23.65], [5.05, 4.02, 23.38], [7.66, 6.46, 21.52], [2.58, 6.11, 21.29], [4.7, 6.01, 21.02]], "relaxed_positions_A": [[3.92, 6.41, 7.58], [0.82, 2.88, 7.78], [6.77, 5.13, 8.03], [0.65, 0.38, 7.94], [4.52, 3.94, 7.81], [3.13, 1.82, 8.32], [5.26, 0.38, 8.16], [2.2, 4.8, 8.74], [6.03, 2.5, 9.34], [3.06, 7.01, 9.9], [5.09, 5.52, 10.02], [7.74, 6.93, 10.1], [3.75, 3.35, 10.17], [1.38, 2.19, 10.32], [7.33, 4.36, 10.51], [4.25, 0.91, 10.93], [2.34, 5.0, 11.56], [6.51, 1.52, 11.96], [5.25, 3.68, 12.21], [6.92, 6.18, 12.33], [2.9, 2.59, 12.35], [1.54, 0.38, 12.44], [4.37, 6.05, 12.68], [0.55, 3.38, 13.08], [4.41, 1.04, 13.75], [1.42, 5.56, 14.14], [3.42, 4.06, 14.4], [6.1, 5.42, 14.52], [2.07, 1.84, 14.51], [6.95, 0.78, 14.6], [5.68, 2.92, 14.88], [3.44, 6.61, 15.2], [0.74, 3.53, 15.93], [4.86, 0.02, 16.34], [3.6, 2.21, 16.55], [5.25, 4.68, 16.75], [1.26, 1.1, 16.7], [0.77, 6.08, 16.73], [2.77, 4.53, 17.11], [6.19, 1.88, 17.35], [3.58, 6.76, 18.06], [7.02, 4.08, 18.4], [1.79, 2.65, 18.74], [4.49, 3.83, 19.17], [0.34, 0.57, 18.98], [6.31, 6.39, 18.89], [4.04, 1.35, 19.11], [1.88, 5.37, 19.39], [2.04, 5.68, 30.85], [6.3, 3.02, 30.86], [1.22, 2.8, 30.52], [6.13, 2.88, 28.59], [1.08, 2.67, 28.42], [1.12, 4.85, 28.2], [0.87, 2.47, 26.26], [0.91, 4.67, 26.04], [3.08, 4.46, 25.82], [0.66, 4.45, 23.9], [2.86, 4.24, 23.7], [7.2, 1.66, 23.48], [2.63, 3.96, 21.59], [4.82, 3.87, 21.28], [7.0, 3.64, 20.99], [4.18, 3.28, 30.85], [1.2, 0.63, 30.86], [3.36, 0.4, 30.52], [1.03, 0.48, 28.59], [3.21, 0.27, 28.42], [3.25, 2.46, 28.2], [3.0, 0.08, 26.26], [3.04, 2.27, 26.04], [5.22, 2.07, 25.82], [2.82, 2.04, 23.9], [5.0, 1.86, 23.67], [2.86, 6.42, 23.45], [4.87, 1.67, 21.54], [6.98, 1.48, 21.32], [1.89, 1.18, 21.06], [6.32, 0.89, 30.85], [4.16, 5.42, 30.86], [6.32, 5.19, 30.52], [4.0, 5.27, 28.59], [6.18, 5.07, 28.42], [6.22, 7.25, 28.2], [5.97, 4.87, 26.26], [6.01, 7.06, 26.04], [0.94, 6.86, 25.82], [5.75, 6.86, 23.9], [7.94, 6.66, 23.69], [5.04, 4.06, 23.42], [7.69, 6.51, 21.56], [2.59, 6.18, 21.32], [4.72, 6.08, 21.06]], "largest_force_eV_per_A": 0.031}, "run_times": ["structure search with the learned potential PET-MAD and D3 (93 atoms): 197 s on 16 vCPUs (Intel Xeon).", "r²SCAN+rVV10 relaxation of a slab in our DFT code, 7 runs (45 to 93 atoms): 45 to 207 s each on 16 vCPUs (AMD EPYC, Intel Xeon).", "r²SCAN+rVV10 single point of a slab in our DFT code, 7 runs (45 to 93 atoms): 40 to 330 s each on 16 vCPUs (AMD EPYC, Intel Xeon)."]}